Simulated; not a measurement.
{"material": "amorphous Y₅₂Hf₄₈ oxide", "family": "amorphous high-κ oxides", "design": {"base": "Hf", "second": "Y", "second_percent": 52, "third": null, "third_percent": 0, "fourth": null, "fourth_percent": 0, "nitrogen": 0}, "nominal_atomic_percent": {"Hf": 17.52, "O": 63.5, "Y": 18.98}, "method": "One cell of this glass, which learned potentials quenched from the melt and DFT then relaxed. One cell's values scatter about the glass's. Springs kept the hot anions from pairing. So fast a quench leaves more disorder than a real glass has, and the composition may really crystallise or unmix. VASP then calculated the cells in r²SCAN+rVV10 at one k-point, without spin. A cell counts as relaxed if no force is over 0.15 eV/Å. A learned potential proposes how the ions follow a strain or a field, and directions in which it slides are pinned. That can leave one cell's modulus a fifth too high. The moduli are Voigt's averages, an upper bound. Neighbours are counted within 1.32 times the cation's usual distance to its three nearest anions, and their means are over the cations. The mean bond length averages each kind of bond's median. The formation energy is from the elements' crystals and molecules, whose runs had their own cutoff and k-meshes, with no correction. The electrons' responses are plain r²SCAN's. The spectrum is of independent electrons on a finer mesh, with the empty bands raised by HSE06's shift. Tauc's line is fitted where α is 30,000 to 200,000 per cm, and no gap is given where it ends well below the cells' lowest transitions. The index is at 633 nm, from ε∞ in a finite field, with that spectrum's dispersion.", "check_against_measurements": {"summary": "Against measurements on dense films and bulk glasses of oxides and oxynitrides, this method's mean error, and its root-mean-square error in a change, were: density 1% low and 5% (45 cases); Young's modulus 18% low and 21% (29 cases); index 1% high and 3% (34 cases); dielectric constant κ 3% low and 37% (76 cases); Tauc gap 13% low and 23% (31 cases, and 1 with no value). Over amorphous materials of all sorts, they were 1% high and 2% for 50 bond lengths, and 1% high and 13% for 53 coordination numbers. No formation energy or thermal conductivity was compared.", "properties": {"density": {"bar": "met", "least_change_taken_as_resolved": "12%"}, "Young's modulus": {"bar": "missed, with an error in a change of 21% (23% among films), against a bar of 11% and 64% for predicting no change", "least_change_taken_as_resolved": "26%"}, "refractive index": {"bar": "missed, with an error in a change of 4.1% among films, against a bar of 3.5% and 19% for predicting no change", "least_change_taken_as_resolved": "7%"}, "dielectric constant κ": {"bar": "missed, with an error in a change of 37% (45% among films), against a bar of 15% and 90% for predicting no change", "least_change_taken_as_resolved": "57%"}, "Tauc gap": {"bar": "missed, with an error in a change of 23%, against a bar of 9% and 39% for predicting no change", "least_change_taken_as_resolved": "26%"}, "mean bond length": {"bar": "missed, with an error in a change of 2.7% among films, against a bar of 2% and 22% for predicting no change", "least_change_taken_as_resolved": "4%"}, "mean coordination number": {"bar": "missed, with an error in a change of 13% (15% among films), against a bar of 10% and 69% for predicting no change", "least_change_taken_as_resolved": "17%"}}}, "atoms_in_the_cell": {"Hf": 18, "O": 66, "Y": 20}, "density_g_per_cm3": 7.103, "youngs_modulus_gpa": 132.129, "mean_coordination": 6.316, "mean_bond_length_angstrom": 2.204, "formation_energy_ev_per_atom": -3.804, "static_dielectric_constant": 16.754, "refractive_index": 2.012, "tauc_gap_ev": 5.497, "bulk_modulus_gpa": 121.069, "shear_modulus_gpa": 50.121, "electronic_dielectric_constant": 3.934, "hse06_gap_between_levels_at_gamma_ev": 5.172, "failures": [], "structure_from_the_learned_potential": {"cubic_cell_side_angstrom": 11.245, "positions_angstrom": {"Hf": [[6.435, 0.042, 0.708], [2.667, 4.312, 0.935], [3.348, 5.891, 6.696], [0.6, 8.033, 7.229], [10.859, 4.786, 7.441], [8.43, 10.546, 3.211], [2.373, 3.201, 8.411], [4.343, 5.28, 3.759], [0.533, 10.294, 4.754], [5.581, 0.183, 8.781], [5.983, 0.253, 5.277], [6.342, 8.268, 4.674], [7.736, 3.73, 1.536], [6.853, 8.44, 9.348], [8.208, 3.529, 5.15], [3.941, 9.565, 10.853], [5.113, 2.274, 3.002], [6.709, 5.942, 6.674]], "O": [[8.663, 9.227, 9.074], [1.948, 1.284, 9.108], [10.483, 6.585, 3.091], [3.001, 2.443, 6.72], [6.063, 10.028, 10.337], [0.683, 0.677, 5.908], [2.83, 6.276, 4.858], [1.042, 3.086, 0.967], [3.976, 4.736, 8.283], [4.917, 9.654, 4.883], [7.198, 3.789, 10.583], [6.298, 9.67, 7.768], [4.029, 0.818, 4.063], [0.378, 9.222, 8.81], [7.472, 0.806, 10.175], [11.122, 6.557, 8.488], [8.768, 3.512, 3.249], [1.855, 9.35, 3.54], [5.061, 4.986, 5.755], [4.656, 0.686, 10.831], [10.528, 8.887, 0.449], [1.78, 9.529, 6.348], [7.582, 7.731, 11.12], [2.712, 10.581, 0.992], [2.639, 7.409, 7.805], [0.888, 0.542, 3.258], [7.651, 5.692, 1.282], [5.097, 7.363, 6.381], [7.517, 10.159, 5.062], [0.661, 3.438, 3.875], [5.323, 7.069, 3.362], [7.663, 7.736, 6.103], [3.831, 10.21, 8.933], [11.087, 6.458, 5.905], [4.708, 0.333, 6.808], [9.479, 3.104, 0.757], [3.06, 3.277, 10.33], [10.097, 6.111, 11.183], [10.251, 9.552, 3.437], [9.257, 0.925, 3.71], [1.608, 5.532, 10.888], [9.381, 4.335, 8.92], [7.815, 8.272, 3.223], [6.373, 2.242, 4.835], [4.492, 5.287, 0.321], [5.012, 7.757, 10.317], [6.427, 2.088, 1.304], [9.813, 0.512, 8.471], [0.056, 0.43, 0.351], [10.427, 9.207, 6.139], [1.649, 4.749, 6.935], [2.692, 5.432, 2.542], [2.472, 8.188, 10.836], [3.778, 3.378, 4.157], [7.971, 5.492, 5.11], [3.743, 2.575, 1.491], [5.147, 9.421, 1.358], [8.276, 10.584, 1.182], [9.832, 3.545, 6.222], [7.232, 0.879, 7.06], [0.456, 3.494, 8.777], [5.866, 4.196, 2.799], [6.28, 0.128, 2.953], [6.97, 6.526, 8.571], [5.576, 2.239, 8.727], [7.135, 3.919, 7.054]], "Y": [[5.127, 2.897, 6.679], [9.521, 10.747, 10.504], [5.201, 2.957, 10.773], [2.195, 1.307, 0.029], [0.902, 5.547, 4.007], [0.696, 0.04, 7.961], [10.659, 2.218, 2.53], [10.959, 4.135, 10.754], [5.848, 7.09, 1.136], [3.946, 9.289, 6.949], [8.539, 10.296, 7.182], [0.653, 10.062, 1.693], [3.468, 6.343, 9.903], [8.167, 5.65, 10.184], [9.484, 7.505, 4.79], [9.226, 7.421, 1.511], [0.398, 7.544, 10.39], [8.056, 2.431, 8.684], [3.79, 10.163, 2.988], [2.074, 2.012, 4.737]]}}, "structure_relaxed_by_dft": {"cubic_cell_side_angstrom": 11.223, "positions_angstrom": {"Hf": [[6.423, 0.037, 0.705], [2.66, 4.302, 0.937], [3.359, 5.894, 6.69], [0.591, 8.025, 7.214], [10.841, 4.775, 7.424], [8.395, 10.521, 3.203], [2.371, 3.203, 8.393], [4.337, 5.275, 3.754], [0.514, 10.281, 4.744], [5.567, 0.19, 8.771], [5.969, 0.253, 5.272], [6.322, 8.252, 4.682], [7.709, 3.729, 1.534], [6.831, 8.42, 9.318], [8.202, 3.494, 5.144], [3.938, 9.542, 10.836], [5.102, 2.271, 2.996], [6.712, 5.918, 6.657]], "O": [[8.646, 9.196, 9.04], [1.962, 1.288, 9.098], [10.47, 6.587, 3.074], [2.984, 2.441, 6.695], [6.045, 9.999, 10.312], [0.669, 0.686, 5.898], [2.823, 6.261, 4.859], [1.037, 3.076, 0.973], [3.99, 4.722, 8.263], [4.9, 9.64, 4.887], [7.189, 3.778, 10.573], [6.274, 9.657, 7.742], [4.032, 0.811, 4.058], [0.362, 9.22, 8.794], [7.426, 0.791, 10.132], [11.09, 6.546, 8.471], [8.749, 3.491, 3.238], [1.841, 9.322, 3.542], [5.059, 4.981, 5.734], [4.649, 0.681, 10.825], [10.506, 8.878, 0.433], [1.764, 9.522, 6.334], [7.567, 7.722, 11.092], [2.71, 10.555, 0.998], [2.623, 7.408, 7.801], [0.895, 0.542, 3.245], [7.644, 5.695, 1.291], [5.088, 7.348, 6.384], [7.497, 10.13, 5.056], [0.661, 3.438, 3.854], [5.312, 7.062, 3.366], [7.658, 7.716, 6.1], [3.807, 10.198, 8.925], [11.069, 6.448, 5.896], [4.695, 0.353, 6.801], [9.457, 3.101, 0.746], [3.054, 3.288, 10.315], [10.08, 6.101, 11.161], [10.225, 9.537, 3.416], [9.244, 0.912, 3.741], [1.605, 5.516, 10.862], [9.359, 4.335, 8.884], [7.795, 8.271, 3.217], [6.367, 2.239, 4.812], [4.49, 5.276, 0.333], [5.003, 7.742, 10.286], [6.424, 2.076, 1.306], [9.783, 0.521, 8.453], [0.058, 0.427, 0.344], [10.395, 9.188, 6.121], [1.656, 4.752, 6.951], [2.694, 5.436, 2.537], [2.467, 8.163, 10.832], [3.775, 3.369, 4.153], [7.989, 5.47, 5.101], [3.732, 2.567, 1.488], [5.147, 9.392, 1.356], [8.273, 10.577, 1.174], [9.831, 3.511, 6.209], [7.218, 0.885, 7.03], [0.447, 3.466, 8.754], [5.861, 4.194, 2.786], [6.269, 0.112, 2.942], [6.955, 6.502, 8.549], [5.548, 2.239, 8.707], [7.129, 3.896, 7.019]], "Y": [[5.106, 2.887, 6.66], [9.516, 10.708, 10.476], [5.191, 2.956, 10.751], [2.194, 1.305, 0.042], [0.905, 5.545, 3.988], [0.7, 0.056, 7.95], [10.632, 2.218, 2.521], [10.939, 4.12, 10.726], [5.836, 7.069, 1.138], [3.927, 9.285, 6.946], [8.525, 10.274, 7.163], [0.648, 10.037, 1.695], [3.463, 6.324, 9.884], [8.153, 5.638, 10.166], [9.461, 7.48, 4.778], [9.198, 7.426, 1.501], [0.398, 7.531, 10.366], [8.058, 2.415, 8.655], [3.781, 10.129, 2.985], [2.064, 2.007, 4.717]]}}, "run_times": ["melt and quench on the learned potential PET-MAD-S 1.6 (with VASP's single points, to correct its pressure), 6 runs (96 to 104 atoms): 7,079 to 14,884 s each on 4 vCPUs (AMD EPYC).", "r²SCAN+rVV10 relaxation in VASP, 6 runs (96 to 104 atoms): 472 to 7,644 s each on 16 vCPUs (AMD EPYC, Intel Xeon).", "r²SCAN response to a field in VASP, 4 runs (96 to 104 atoms): 1,933 to 3,213 s each on 16 vCPUs (AMD EPYC).", "r²SCAN+rVV10 force constants in VASP, 4 runs (96 to 104 atoms): 607 to 1,058 s each on 16 vCPUs (AMD EPYC).", "r²SCAN+rVV10 elastic constants in VASP, 6 runs (96 to 104 atoms): 1,005 to 2,116 s each on 16 vCPUs (AMD EPYC).", "HSE06 levels in VASP, 4 runs (96 to 104 atoms): 305 to 1,297 s each on 16 vCPUs (AMD EPYC).", "r²SCAN optical spectrum in VASP, 4 runs (96 to 104 atoms): 846 to 1,387 s each on 16 vCPUs (AMD EPYC)."]}